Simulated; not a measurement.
{"material": "NiSi₂ on AlGaN₂(10-10)", "family": "contacts to nitride semiconductors", "design": {"semiconductor": "AlGaN2", "face": "(10-10)", "contact": "NiSi2"}, "name": "NiSi₂ on AlGaN₂(10-10)", "semiconductor": "AlGaN2", "semiconductor_face": "(10-10)", "contact": "NiSi2", "contact_structure": "fluorite type", "contact_space_group": "Fm-3m", "spin": "none, so any magnetic order is left out", "terminating_element": null, "segregated_element": null, "method": "Periodic cells of alternating semiconductor and contact, each with two interfaces and its own orientation of the contact, which takes the strain. The learned potential PET-MAD chose each cell's endings and arrangement. Our DFT code then relaxed all but the semiconductor's middle in r²SCAN (PAW, 480 eV). A barrier joins r²SCAN's Fermi level to the bulk's HSE06 band edges through the electrostatic potential in that middle, with spin–orbit coupling in the valence edge. It is the named face's, and the interface energy is the mean of that face's and the opposite one's. The interface energy is against the bulk semiconductor and the strained contact, whose strain energy is the learned potential's, at the chemical potentials given, which are in the middle of any range that is left free, and against the pure element for any added atoms. That with no reservoir has each cell at the potentials that favour it least, of those that the two crystals allow with the difference between the two mixed elements held as given. A relaxation has settled once its forces are under 0.12 eV/Å and the next step promises under 0.03 eV, or once they are under 0.35 eV/Å and two steps have gained under 0.03 eV.", "check_against_measurements": {"summary": "This method failed its comparison with measurements on such contacts. Against published electron barriers of 13 contacts on GaN and AlN, it was 1.16 eV off (root mean square), though studies of n-type and p-type layers differ by more than that among themselves. Within one study, the difference between two contacts was 1.00 eV off, which is worse than the 0.42 eV of predicting none. AlGaN₂, BN, most compounds and interface energies are unchecked. That comparison came before the search was made to favour stoichiometric faces, and a rerun of most of its cases was still worse than predicting none. The calculated gaps of GaN and AlN are 3.15 and 5.61 eV, against a measured 3.43 (Liu et al., MRS Proceedings) and 6.02 (Physical Review B 82, 075208, 2010). So these values are this method's, and aren't known to be a real contact's.", "properties": {}}, "notes": ["this face is nonpolar, but the ordered crystal's two sides differ, so the barrier is one side's, and is rough, as the potential's slope in the semiconductor's middle is followed in a straight line to the face", "every interface is clean and at 0 K; the search lets the outer 3 to 4 Å of each crystal mix, which for a reactive metal can take up most or all of the contact, as that may be only 11 Å thick", "the search is short and can miss the lowest arrangement, and the barriers have no image lowering or band bending", "the k-mesh is shifted to leave out the zone's centre, so states at a band's very edge aren't sampled; a negative barrier means that the Fermi level lies in the band, and its size is rough", "VASP supplied the band edges' small steps from the k-mesh to the true extrema, and the spin–orbit shift", "the two mixed elements' chemical potentials differ as the energies of formation of AlN and GaN do, or as nearly as the contact allows", "in choosing the cells, any more or less N than a stoichiometric face has was priced at whichever end of the semiconductor's range of chemical potentials favours it least", "AlGaN₂ is an ordered crystal, which stands for the alloy with equal parts"], "electron_barrier_eV": 1.6, "hole_barrier_eV": 2.58, "hse06_band_gap_eV": 4.18, "interface_energy_J_per_m2": 1.39, "interface_energy_with_no_reservoir_J_per_m2": 1.6, "values_are": "means over the cells", "cells_without_a_result": 0, "barrier_standard_error_eV": 0.19, "barrier_standard_error_is": "from the 0.27 eV by which such a contact's cells usually scatter", "chemical_potentials_against_the_elements_eV": {"Al": -2.6, "Ga": -0.65, "N": -0.65, "Ni": -0.53, "Si": -0.26}, "cells": [{"contact_face": "(311)", "contact_strains_percent": [-4.6, -6.8], "area_angstrom2": 64.1, "formula": "Al35Ga36N73Ni24Si45", "electron_barrier_eV": 1.51, "hole_barrier_eV": 2.68, "interface_energy_J_per_m2": 1.29, "rough_electron_barrier_at_the_opposite_face_eV": 1.01, "k_mesh": [4, 4, 1], "largest_force_eV_per_angstrom": 0.078, "relaxation_settled": true, "thickest_mixed_layer_angstrom": 1.5, "contact_atoms": 69, "contact_atoms_over_3.6_angstrom_from_the_semiconductors": 43, "structure_from_the_learned_potential": {"lattice_angstrom": [[-6.291, 0.0, 0.0], [-3.145, -10.195, 0.0], [-3.81, -4.675, 38.386]], "species": ["Si", "Si", "Si", "Ni", "Ni", "Ni", "Si", "Si", "Si", "Si", "Si", "Ni", "Ni", "Si", "Ni", "Si", "Si", "N", "N", "N", "N", "Al", "N", "Al", "Al", "Si", "Ga", "Ga", "Ga", "N", "N", "N", "N", "Ga", "N", "N", "N", "Al", "Al", "N", "Al", "Al", "N", "N", "N", "N", "Ga", "Ga", "Ga", "Ga", "Al", "N", "Al", "N", "Al", "N", "Al", "N", "Ga", "N", "Ga", "N", "Ga", "N", "Ga", "N", "Al", "N", "Al", "N", "Al", "N", "Al", "N", "Ga", "N", "Ga", "N", "Ga", "N", "Ga", "N", "Al", "N", "Al", "N", "Al", "N", "Al", "N", "Ga", "N", "Ga", "N", "Ga", "N", "Ga", "N", "Al", "N", "Al", "N", "Al", "N", "Al", "N", "Ga", "N", "Ga", "N", "Ga", "N", "Ga", "N", "Al", "N", "Al", "N", "Al", "N", "Al", "N", "Ga", "N", "Ga", "N", "Ga", "N", "Ga", "N", "Al", "Al", "Al", "Al", "N", "N", "N", "N", "N", "N", "Ga", "Ga", "N", "N", "Ga", "Ga", "Al", "Al", "N", "Al", "Al", "N", "N", "N", "N", "Ga", "N", "N", "Ga", "N", "Ga", "Ga", "Ni", "Si", "Ni", "Si", "Si", "Si", "Ni", "Si", "Ni", "Si", "Ni", "Ni", "Si", "Si", "Si", "Si", "Si", "Si", "Ni", "Ni", "Ni", "Si", "Si", "Si", "Si", "Si", "Si", "Ni", "Ni", "Ni", "Si", "Si", "Si", "Si", "Si", "Si", "Ni", "Ni", "Ni", "Si", "Si", "Si", "Si", "Si", "Si", "Ni", "Ni", "Ni", "Si", "Si", "Si"], "cartesian_positions_angstrom": [[-5.863, -9.52, -15.632], [-6.968, -6.142, -15.451], [-1.733, -2.698, -15.444], [-7.984, -10.162, -15.48], [-3.992, -3.396, -15.492], [-2.825, -6.729, -15.152], [-4.911, -7.43, -14.782], [-0.649, -0.456, -14.879], [-6.078, -4.01, -14.437], [-3.921, -5.124, -14.039], [-4.829, -1.728, -14.062], [-4.89, -9.277, -13.518], [-6.019, -6.062, -13.395], [-7.246, -9.399, -13.48], [-0.711, -2.163, -13.416], [-2.956, -7.91, -13.103], [-2.935, -2.57, -12.927], [-3.165, -4.308, -12.725], [-3.098, -6.883, -11.478], [-6.26, -6.885, -11.442], [-6.359, -1.898, -11.425], [-0.064, 0.002, -11.389], [-3.13, -1.894, -11.302], [-3.14, 0.012, -11.305], [-6.269, -5.068, -11.233], [-3.119, -5.094, -11.222], [-4.736, -7.621, -10.532], [-7.79, -7.632, -10.521], [-4.769, -2.511, -10.487], [-7.9, -9.601, -10.448], [-4.728, -9.584, -10.409], [-1.634, -4.538, -10.405], [-4.623, -4.542, -10.398], [-1.551, -2.518, -10.386], [-4.704, -6.995, -8.682], [-7.857, -6.998, -8.682], [-4.735, -1.89, -8.662], [-4.735, 0.011, -8.612], [-1.573, 0.017, -8.585], [-1.577, -1.881, -8.601], [-4.7, -5.116, -8.557], [-7.868, -5.121, -8.554], [-6.286, -4.519, -7.728], [-6.303, -9.615, -7.724], [-3.148, -9.615, -7.71], [-3.14, -4.518, -7.698], [-3.139, -7.66, -7.736], [-6.283, -7.656, -7.736], [-3.163, -2.547, -7.712], [-6.288, -2.547, -7.702], [-3.144, -5.096, -5.875], [-3.144, -6.987, -5.926], [-6.289, -5.093, -5.883], [-6.29, -6.984, -5.928], [-3.144, -10.185, -5.884], [-6.289, -1.886, -5.906], [-6.293, -10.185, -5.89], [-3.15, -1.885, -5.913], [-4.718, -7.645, -4.994], [-4.718, -9.611, -4.994], [-7.864, -7.645, -4.994], [-7.864, -9.611, -4.994], [-1.573, -2.548, -4.994], [-1.573, -4.514, -4.994], [-4.718, -2.548, -4.994], [-4.718, -4.514, -4.994], [-1.573, -5.086, -3.178], [-7.864, -6.978, -3.178], [-4.718, -5.086, -3.178], [-4.718, -6.978, -3.178], [-7.864, -10.184, -3.178], [-4.718, -1.881, -3.178], [-4.718, -10.184, -3.178], [-1.573, -1.881, -3.178], [-3.145, -7.645, -2.27], [-3.145, -9.611, -2.27], [-6.291, -7.645, -2.27], [-6.291, -9.611, -2.27], [-6.291, -2.548, -2.27], [-6.291, -4.514, -2.27], [-3.145, -2.548, -2.27], [-3.145, -4.514, -2.27], [-6.291, -5.086, -0.454], [-6.291, -6.978, -0.454], [-3.145, -5.086, -0.454], [-3.145, -6.978, -0.454], [-6.291, -10.184, -0.454], [-3.145, -1.881, -0.454], [-3.145, -10.184, -0.454], [-6.291, -1.881, -0.454], [-7.864, -7.645, 0.454], [-7.864, -9.611, 0.454], [-4.718, -7.645, 0.454], [-4.718, -9.611, 0.454], [-4.718, -2.548, 0.454], [-4.718, -4.514, 0.454], [-1.573, -2.548, 0.454], [-1.573, -4.514, 0.454], [-4.718, -5.086, 2.27], [-4.718, -6.978, 2.27], [-1.573, -5.086, 2.27], [-7.864, -6.978, 2.27], [-4.718, -10.184, 2.27], [-1.573, -1.881, 2.27], [-7.864, -10.184, 2.27], [-4.718, -1.881, 2.27], [-6.291, -7.645, 3.178], [-6.291, -9.611, 3.178], [-3.145, -7.645, 3.178], [-3.145, -9.611, 3.178], [-3.145, -2.548, 3.178], [-3.145, -4.514, 3.178], [-6.291, -2.548, 3.178], [-6.291, -4.514, 3.178], [-3.145, -5.086, 4.994], [-3.145, -6.978, 4.994], [-6.291, -5.086, 4.994], [-6.291, -6.978, 4.994], [-3.145, -10.184, 4.994], [-6.291, -1.881, 4.994], [-6.291, -10.184, 4.994], [-3.145, -1.881, 4.994], [-4.717, -7.644, 5.892], [-4.721, -9.608, 5.893], [-7.863, -7.643, 5.888], [-7.862, -9.607, 5.9], [-1.574, -2.547, 5.897], [-1.573, -4.51, 5.916], [-4.717, -2.544, 5.898], [-4.718, -4.509, 5.912], [-1.579, 0.005, 7.684], [-4.714, 0.011, 7.696], [-4.716, -5.087, 7.711], [-7.861, -5.083, 7.72], [-7.862, -6.973, 7.717], [-4.714, -6.977, 7.725], [-4.716, -1.884, 7.738], [-1.579, -1.891, 7.737], [-3.159, -9.604, 8.573], [-6.28, -9.614, 8.608], [-6.294, -7.647, 8.604], [-3.134, -7.645, 8.603], [-6.282, -4.515, 8.645], [-3.152, -4.511, 8.649], [-6.291, -2.558, 8.623], [-3.149, -2.549, 8.646], [-6.272, -0.011, 10.341], [-3.166, -0.017, 10.402], [-6.284, -6.958, 10.431], [-3.156, -5.066, 10.44], [-6.272, -5.07, 10.442], [-6.293, -1.89, 10.452], [-3.128, -6.957, 10.47], [-3.149, -1.899, 10.509], [-7.877, -9.577, 11.147], [-4.716, -7.692, 11.285], [-4.708, -9.691, 11.307], [-1.56, -4.445, 11.302], [-7.815, -7.673, 11.404], [-4.73, -4.436, 11.421], [-1.555, -2.446, 11.465], [-4.738, -2.413, 11.461], [-8.364, -10.028, 12.953], [-1.276, -0.214, 12.969], [-3.071, -6.611, 13.135], [-1.681, -4.701, 13.041], [-4.584, -4.859, 13.161], [-5.213, -7.22, 13.566], [-7.385, -7.859, 13.912], [-5.41, -1.85, 13.915], [-1.37, -2.453, 14.019], [-3.272, -8.605, 14.24], [-6.416, -5.578, 14.504], [-5.392, -9.2, 14.695], [-3.465, -3.269, 14.591], [-7.507, -9.956, 14.972], [-2.31, -6.301, 15.16], [-2.238, -0.99, 15.722], [-7.525, -4.134, 15.822], [-6.369, -7.536, 15.962], [-3.308, -4.748, 16.399], [-4.368, -1.676, 16.142], [-8.506, -8.304, 16.303], [-6.523, -2.123, 16.428], [-4.379, -8.933, 16.698], [-5.443, -5.403, 16.629], [-3.31, -6.709, 17.55], [-4.429, -3.325, 17.714], [-5.353, -0.03, 17.498], [-5.405, -7.349, 18.035], [-6.544, -3.926, 18.039], [-1.192, -0.621, 17.945], [-2.359, -4.537, 18.443], [-3.334, -1.228, 18.244], [-7.542, -8.018, 18.381], [-5.395, -9.255, 19.335], [-6.486, -5.82, 19.311], [-1.285, -2.406, 19.38], [-7.523, -9.923, 19.622], [-2.339, -6.456, 19.618], [-3.424, -2.978, 19.762], [-4.438, -7.112, 20.147], [-5.535, -3.657, 20.139], [-0.242, -0.278, 20.117], [-4.449, -1.485, 21.149], [-8.604, -8.346, 20.861], [-3.387, -4.908, 20.951], [-6.579, -2.107, 21.448], [-4.4, -8.935, 21.562], [-5.498, -5.572, 21.418], [-6.547, -9.571, 21.841], [-7.624, -6.203, 21.724], [-2.423, -2.696, 21.871]]}, "structure_relaxed_in_r2scan": {"lattice_angstrom": [[-6.291, 0.0, 0.0], [-3.145, -10.195, 0.0], [-3.99, -4.716, 38.426]], "species": ["Si", "Si", "Si", "Ni", "Ni", "Ni", "Si", "Si", "Si", "Si", "Si", "Ni", "Ni", "Si", "Ni", "Si", "Si", "N", "N", "N", "N", "Al", "N", "Al", "Al", "Si", "Ga", "Ga", "Ga", "N", "N", "N", "N", "Ga", "N", "N", "N", "Al", "Al", "N", "Al", "Al", "N", "N", "N", "N", "Ga", "Ga", "Ga", "Ga", "Al", "N", "Al", "N", "Al", "N", "Al", "N", "Ga", "N", "Ga", "N", "Ga", "N", "Ga", "N", "Al", "N", "Al", "N", "Al", "N", "Al", "N", "Ga", "N", "Ga", "N", "Ga", "N", "Ga", "N", "Al", "N", "Al", "N", "Al", "N", "Al", "N", "Ga", "N", "Ga", "N", "Ga", "N", "Ga", "N", "Al", "N", "Al", "N", "Al", "N", "Al", "N", "Ga", "N", "Ga", "N", "Ga", "N", "Ga", "N", "Al", "N", "Al", "N", "Al", "N", "Al", "N", "Ga", "N", "Ga", "N", "Ga", "N", "Ga", "N", "Al", "Al", "Al", "Al", "N", "N", "N", "N", "N", "N", "Ga", "Ga", "N", "N", "Ga", "Ga", "Al", "Al", "N", "Al", "Al", "N", "N", "N", "N", "Ga", "N", "N", "Ga", "N", "Ga", "Ga", "Ni", "Si", "Ni", "Si", "Si", "Si", "Ni", "Si", "Ni", "Si", "Ni", "Ni", "Si", "Si", "Si", "Si", "Si", "Si", "Ni", "Ni", "Ni", "Si", "Si", "Si", "Si", "Si", "Si", "Ni", "Ni", "Ni", "Si", "Si", "Si", "Si", "Si", "Si", "Ni", "Ni", "Ni", "Si", "Si", "Si", "Si", "Si", "Si", "Ni", "Ni", "Ni", "Si", "Si", "Si"], "cartesian_positions_angstrom": [[-5.742, -9.524, -15.652], [-6.924, -6.113, -15.528], [-1.671, -2.715, -15.474], [-7.888, -10.136, -15.438], [-3.919, -3.412, -15.539], [-2.783, -6.724, -15.141], [-4.891, -7.392, -14.723], [-0.553, -0.477, -14.838], [-6.002, -3.978, -14.546], [-3.892, -5.097, -14.059], [-4.767, -1.763, -14.136], [-4.774, -9.258, -13.514], [-6.032, -5.946, -13.441], [-7.118, -9.208, -13.517], [-0.647, -2.217, -13.426], [-2.902, -7.899, -13.098], [-2.897, -2.538, -12.945], [-3.149, -4.281, -12.727], [-3.105, -6.856, -11.455], [-6.275, -6.854, -11.404], [-6.348, -1.888, -11.378], [-0.09, 0.012, -11.41], [-3.125, -1.863, -11.297], [-3.155, 0.046, -11.336], [-6.271, -5.032, -11.275], [-3.122, -5.069, -11.233], [-4.744, -7.605, -10.557], [-7.796, -7.616, -10.525], [-4.757, -2.497, -10.496], [-7.918, -9.59, -10.451], [-4.746, -9.566, -10.402], [-1.639, -4.511, -10.394], [-4.621, -4.517, -10.393], [-1.557, -2.5, -10.39], [-4.705, -6.991, -8.673], [-7.864, -6.992, -8.665], [-4.73, -1.884, -8.648], [-4.743, 0.019, -8.634], [-1.583, 0.028, -8.602], [-1.58, -1.872, -8.584], [-4.704, -5.109, -8.575], [-7.869, -5.111, -8.571], [-6.287, -4.511, -7.719], [-6.311, -9.608, -7.716], [-3.153, -9.61, -7.705], [-3.143, -4.513, -7.691], [-3.144, -7.656, -7.742], [-6.285, -7.65, -7.746], [-3.163, -2.544, -7.715], [-6.288, -2.539, -7.71], [-3.145, -5.095, -5.884], [-3.145, -6.987, -5.916], [-6.29, -5.092, -5.893], [-6.29, -6.985, -5.921], [-3.145, -10.184, -5.894], [-6.288, -1.886, -5.898], [-6.295, -10.183, -5.9], [-3.15, -1.884, -5.902], [-4.718, -7.645, -4.994], [-4.718, -9.611, -4.994], [-7.864, -7.645, -4.994], [-7.864, -9.611, -4.994], [-1.573, -2.548, -4.994], [-1.573, -4.514, -4.994], [-4.718, -2.548, -4.994], [-4.718, -4.514, -4.994], [-1.573, -5.086, -3.178], [-7.864, -6.978, -3.178], [-4.718, -5.086, -3.178], [-4.718, -6.978, -3.178], [-7.864, -10.184, -3.178], [-4.718, -1.881, -3.178], [-4.718, -10.184, -3.178], [-1.573, -1.881, -3.178], [-3.145, -7.645, -2.27], [-3.145, -9.611, -2.27], [-6.291, -7.645, -2.27], [-6.291, -9.611, -2.27], [-6.291, -2.548, -2.27], [-6.291, -4.514, -2.27], [-3.145, -2.548, -2.27], [-3.145, -4.514, -2.27], [-6.291, -5.086, -0.454], [-6.291, -6.978, -0.454], [-3.145, -5.086, -0.454], [-3.145, -6.978, -0.454], [-6.291, -10.184, -0.454], [-3.145, -1.881, -0.454], [-3.145, -10.184, -0.454], [-6.291, -1.881, -0.454], [-7.864, -7.645, 0.454], [-7.864, -9.611, 0.454], [-4.718, -7.645, 0.454], [-4.718, -9.611, 0.454], [-4.718, -2.548, 0.454], [-4.718, -4.514, 0.454], [-1.573, -2.548, 0.454], [-1.573, -4.514, 0.454], [-4.718, -5.086, 2.27], [-4.718, -6.978, 2.27], [-1.573, -5.086, 2.27], [-7.864, -6.978, 2.27], [-4.718, -10.184, 2.27], [-1.573, -1.881, 2.27], [-7.864, -10.184, 2.27], [-4.718, -1.881, 2.27], [-6.291, -7.645, 3.178], [-6.291, -9.611, 3.178], [-3.145, -7.645, 3.178], [-3.145, -9.611, 3.178], [-3.145, -2.548, 3.178], [-3.145, -4.514, 3.178], [-6.291, -2.548, 3.178], [-6.291, -4.514, 3.178], [-3.145, -5.086, 4.994], [-3.145, -6.978, 4.994], [-6.291, -5.086, 4.994], [-6.291, -6.978, 4.994], [-3.145, -10.184, 4.994], [-6.291, -1.881, 4.994], [-6.291, -10.184, 4.994], [-3.145, -1.881, 4.994], [-4.718, -7.644, 5.901], [-4.72, -9.606, 5.881], [-7.863, -7.644, 5.896], [-7.861, -9.607, 5.892], [-1.575, -2.548, 5.908], [-1.572, -4.509, 5.908], [-4.716, -2.544, 5.911], [-4.716, -4.506, 5.904], [-1.579, 0.008, 7.685], [-4.712, 0.016, 7.705], [-4.71, -5.085, 7.718], [-7.857, -5.082, 7.728], [-7.86, -6.973, 7.705], [-4.716, -6.975, 7.714], [-4.712, -1.882, 7.737], [-1.577, -1.89, 7.732], [-3.163, -9.597, 8.555], [-6.274, -9.607, 8.595], [-6.296, -7.643, 8.618], [-3.135, -7.64, 8.612], [-6.274, -4.507, 8.636], [-3.144, -4.505, 8.647], [-6.29, -2.553, 8.639], [-3.145, -2.546, 8.668], [-6.276, 0.007, 10.342], [-3.162, 0.001, 10.412], [-6.296, -6.952, 10.42], [-3.14, -5.072, 10.46], [-6.252, -5.069, 10.447], [-6.295, -1.874, 10.444], [-3.139, -6.957, 10.431], [-3.144, -1.884, 10.506], [-7.881, -9.56, 11.097], [-4.724, -7.668, 11.307], [-4.704, -9.67, 11.304], [-1.533, -4.434, 11.289], [-7.839, -7.665, 11.424], [-4.706, -4.425, 11.409], [-1.551, -2.431, 11.477], [-4.74, -2.393, 11.482], [-8.326, -9.953, 12.958], [-1.219, -0.176, 12.974], [-2.996, -6.515, 13.201], [-1.614, -4.641, 13.048], [-4.546, -4.813, 13.17], [-5.136, -7.152, 13.563], [-7.318, -7.826, 13.865], [-5.393, -1.815, 13.844], [-1.361, -2.42, 13.99], [-3.223, -8.538, 14.258], [-6.405, -5.565, 14.515], [-5.342, -9.158, 14.688], [-3.442, -3.231, 14.651], [-7.48, -9.895, 14.982], [-2.252, -6.295, 15.216], [-2.246, -0.968, 15.681], [-7.5, -4.093, 15.816], [-6.358, -7.53, 15.959], [-3.254, -4.742, 16.416], [-4.392, -1.62, 16.108], [-8.483, -8.283, 16.356], [-6.508, -2.116, 16.51], [-4.36, -8.911, 16.709], [-5.4, -5.403, 16.639], [-3.304, -6.691, 17.572], [-4.402, -3.308, 17.67], [-5.38, -0.014, 17.505], [-5.408, -7.34, 18.035], [-6.504, -3.933, 18.062], [-1.238, -0.618, 17.938], [-2.341, -4.539, 18.467], [-3.368, -1.238, 18.258], [-7.541, -8.014, 18.415], [-5.452, -9.251, 19.316], [-6.506, -5.822, 19.334], [-1.298, -2.428, 19.379], [-7.58, -9.939, 19.616], [-2.356, -6.452, 19.646], [-3.443, -2.999, 19.763], [-4.466, -7.125, 20.148], [-5.555, -3.69, 20.18], [-0.292, -0.318, 20.117], [-4.504, -1.512, 21.134], [-8.688, -8.363, 20.848], [-3.426, -4.916, 20.985], [-6.631, -2.142, 21.479], [-4.51, -8.981, 21.501], [-5.534, -5.624, 21.459], [-6.645, -9.624, 21.85], [-7.693, -6.226, 21.766], [-2.494, -2.727, 21.894]]}}, {"contact_face": "(311)", "contact_strains_percent": [-4.6, -6.8], "area_angstrom2": 64.1, "formula": "Al36Ga40N76Ni23Si41", "electron_barrier_eV": 1.69, "hole_barrier_eV": 2.49, "interface_energy_J_per_m2": 1.5, "rough_electron_barrier_at_the_opposite_face_eV": 1.22, "k_mesh": [4, 4, 1], "largest_force_eV_per_angstrom": 0.062, "relaxation_settled": true, "thickest_mixed_layer_angstrom": 0.0, "contact_atoms": 64, "contact_atoms_over_3.6_angstrom_from_the_semiconductors": 39, "structure_from_the_learned_potential": {"lattice_angstrom": [[-6.291, 0.0, 0.0], [-3.145, -10.195, 0.0], [-0.271, -3.164, 38.853]], "species": ["Si", "Si", "Si", "Ni", "Ni", "Ni", "Si", "Si", "Si", "Si", "Si", "Ni", "Ni", "Ni", "Si", "Si", "Si", "Ni", "Ga", "Ga", "Ga", "N", "N", "Ga", "N", "N", "N", "N", "Al", "N", "N", "Al", "Al", "Al", "N", "Ga", "N", "Ga", "N", "Ga", "Ga", "N", "N", "N", "Al", "Al", "Al", "N", "N", "Al", "N", "N", "N", "N", "Ga", "Ga", "Ga", "Ga", "Al", "N", "Al", "N", "Al", "N", "Al", "N", "Ga", "N", "Ga", "N", "Ga", "N", "Ga", "N", "Al", "N", "Al", "N", "Al", "N", "Al", "N", "Ga", "N", "Ga", "N", "Ga", "N", "Ga", "N", "Al", "N", "Al", "N", "Al", "N", "Al", "N", "Ga", "N", "Ga", "N", "Ga", "N", "Ga", "N", "Al", "N", "Al", "N", "Al", "N", "Al", "N", "Ga", "N", "Ga", "N", "Ga", "N", "Ga", "N", "Al", "N", "Al", "N", "Al", "N", "Al", "N", "Ga", "N", "Ga", "N", "Ga", "N", "Ga", "N", "Al", "Al", "Al", "Al", "N", "N", "N", "N", "N", "N", "N", "Ga", "Ga", "Ga", "N", "Ga", "Al", "Al", "Al", "N", "N", "N", "Al", "N", "N", "N", "Ga", "N", "N", "Ga", "Ga", "Ga", "Si", "Si", "Si", "Si", "Ni", "Ni", "Ni", "Ni", "Si", "Si", "Si", "Si", "Si", "Ni", "Ni", "Ni", "Si", "Si", "Si", "Si", "Si", "Si", "Ni", "Ni", "Ni", "Si", "Si", "Si", "Si", "Si", "Si", "Ni", "Ni", "Ni", "Si", "Si", "Si", "Si", "Si", "Si", "Ni", "Ni", "Ni", "Si", "Si", "Si"], "cartesian_positions_angstrom": [[-2.831, -5.072, -16.928], [-3.868, -1.63, -16.922], [-8.1, -8.387, -16.79], [-1.715, -0.992, -16.727], [-5.972, -7.758, -16.66], [-7.001, -4.515, -16.32], [-5.892, -0.31, -16.208], [-3.787, -7.23, -16.211], [-4.8, -3.856, -16.042], [-4.845, -9.317, -15.528], [-1.0, -2.448, -15.212], [-7.649, -6.69, -15.0], [-4.927, -1.88, -14.931], [-3.579, -5.57, -14.783], [-5.716, -5.632, -14.472], [-1.564, -4.616, -14.03], [-7.948, -10.139, -13.917], [-4.76, -9.487, -13.407], [-3.214, -2.453, -13.348], [-3.06, -7.484, -13.291], [-6.449, -7.644, -13.182], [-3.002, -4.416, -13.132], [-6.346, -4.558, -13.087], [-6.06, -2.592, -13.081], [-6.57, -9.584, -13.067], [-2.961, -9.477, -13.03], [-3.136, -1.895, -11.435], [-3.146, -6.958, -11.415], [-3.13, -5.073, -11.356], [-6.312, -7.007, -11.358], [-6.278, -1.884, -11.352], [-6.295, -5.135, -11.277], [-3.194, -0.022, -11.278], [-6.267, 0.012, -11.267], [-4.732, -9.615, -10.464], [-4.711, -7.645, -10.472], [-4.709, -4.522, -10.459], [-1.584, -2.563, -10.463], [-1.57, -4.517, -10.428], [-7.89, -7.66, -10.434], [-4.686, -2.567, -10.432], [-7.872, -9.623, -10.367], [-4.717, -6.991, -8.659], [-1.574, -1.888, -8.657], [-4.71, -5.096, -8.616], [-1.578, 0.003, -8.604], [-7.866, -5.093, -8.605], [-7.872, -6.986, -8.636], [-4.709, -1.895, -8.637], [-4.719, -0.002, -8.568], [-6.286, -4.52, -7.725], [-3.146, -4.517, -7.717], [-3.156, -9.616, -7.71], [-6.287, -9.613, -7.709], [-6.291, -7.647, -7.722], [-6.292, -2.557, -7.722], [-3.151, -7.65, -7.714], [-3.138, -2.556, -7.711], [-3.145, -5.09, -5.891], [-3.147, -6.983, -5.91], [-6.289, -5.089, -5.894], [-6.29, -6.984, -5.915], [-3.148, -10.189, -5.887], [-6.291, -1.888, -5.916], [-6.288, -10.186, -5.886], [-3.144, -1.885, -5.91], [-4.718, -7.645, -4.994], [-4.718, -9.611, -4.994], [-7.864, -7.645, -4.994], [-7.864, -9.611, -4.994], [-1.573, -2.548, -4.994], [-1.573, -4.514, -4.994], [-4.718, -2.548, -4.994], [-4.718, -4.514, -4.994], [-1.573, -5.086, -3.178], [-7.864, -6.978, -3.178], [-4.718, -5.086, -3.178], [-4.718, -6.978, -3.178], [-7.864, -10.184, -3.178], [-4.718, -1.881, -3.178], [-4.718, -10.184, -3.178], [-1.573, -1.881, -3.178], [-3.145, -7.645, -2.27], [-3.145, -9.611, -2.27], [-6.291, -7.645, -2.27], [-6.291, -9.611, -2.27], [-6.291, -2.548, -2.27], [-6.291, -4.514, -2.27], [-3.145, -2.548, -2.27], [-3.145, -4.514, -2.27], [-6.291, -5.086, -0.454], [-6.291, -6.978, -0.454], [-3.145, -5.086, -0.454], [-3.145, -6.978, -0.454], [-6.291, -10.184, -0.454], [-3.145, -1.881, -0.454], [-3.145, -10.184, -0.454], [-6.291, -1.881, -0.454], [-7.864, -7.645, 0.454], [-7.864, -9.611, 0.454], [-4.718, -7.645, 0.454], [-4.718, -9.611, 0.454], [-4.718, -2.548, 0.454], [-4.718, -4.514, 0.454], [-1.573, -2.548, 0.454], [-1.573, -4.514, 0.454], [-4.718, -5.086, 2.27], [-4.718, -6.978, 2.27], [-1.573, -5.086, 2.27], [-7.864, -6.978, 2.27], [-4.718, -10.184, 2.27], [-1.573, -1.881, 2.27], [-7.864, -10.184, 2.27], [-4.718, -1.881, 2.27], [-6.291, -7.645, 3.178], [-6.291, -9.611, 3.178], [-3.145, -7.645, 3.178], [-3.145, -9.611, 3.178], [-3.145, -2.548, 3.178], [-3.145, -4.514, 3.178], [-6.291, -2.548, 3.178], [-6.291, -4.514, 3.178], [-3.145, -5.086, 4.994], [-3.145, -6.978, 4.994], [-6.291, -5.086, 4.994], [-6.291, -6.978, 4.994], [-3.145, -10.184, 4.994], [-6.291, -1.881, 4.994], [-6.291, -10.184, 4.994], [-3.145, -1.881, 4.994], [-4.718, -7.644, 5.894], [-4.722, -9.608, 5.915], [-7.865, -7.649, 5.885], [-7.863, -9.611, 5.908], [-1.574, -2.538, 5.902], [-1.574, -4.503, 5.887], [-4.716, -2.543, 5.902], [-4.716, -4.509, 5.904], [-7.862, -5.084, 7.672], [-4.707, -5.08, 7.703], [-4.717, 0.005, 7.713], [-1.581, 0.009, 7.725], [-7.868, -6.978, 7.707], [-4.719, -6.977, 7.727], [-1.576, -1.88, 7.741], [-4.71, -1.887, 7.743], [-6.304, -4.5, 8.577], [-3.116, -4.502, 8.612], [-3.144, -9.612, 8.621], [-6.302, -7.665, 8.591], [-3.141, -7.654, 8.604], [-6.289, -2.538, 8.633], [-6.305, -9.622, 8.659], [-3.14, -2.531, 8.666], [-6.309, -5.096, 10.331], [-3.091, -5.097, 10.383], [-6.254, 0.02, 10.42], [-6.328, -6.974, 10.405], [-3.134, -6.977, 10.446], [-6.281, -1.875, 10.475], [-3.202, 0.021, 10.492], [-3.135, -1.875, 10.528], [-4.713, -4.52, 11.108], [-4.713, -9.566, 11.276], [-4.729, -7.579, 11.335], [-7.909, -9.568, 11.401], [-1.522, -4.506, 11.392], [-7.874, -7.654, 11.396], [-4.732, -2.454, 11.489], [-1.534, -2.483, 11.486], [-4.764, -4.753, 12.816], [-4.443, -9.945, 12.975], [-7.69, -5.262, 13.049], [-5.763, -6.793, 13.452], [-8.484, -9.68, 13.52], [-3.362, -6.358, 13.703], [-6.706, -1.623, 13.786], [-4.555, -2.868, 13.834], [-2.428, -2.335, 13.971], [-6.331, -9.17, 14.156], [-8.508, -7.865, 14.93], [-4.341, -1.021, 14.987], [-3.299, -4.466, 14.953], [-7.464, -3.829, 15.251], [-2.164, -0.586, 15.548], [-6.383, -7.344, 15.522], [-3.186, -10.042, 15.663], [-4.255, -6.662, 15.772], [-5.346, -3.241, 15.865], [-1.082, -2.066, 16.771], [-6.411, -5.402, 16.626], [-5.311, -8.86, 16.742], [-5.271, -1.35, 17.161], [-4.262, -4.817, 17.162], [-3.199, -8.218, 17.106], [-2.11, -4.203, 17.447], [-7.373, -7.585, 17.51], [-3.148, -0.789, 17.576], [-8.423, -9.716, 18.461], [-4.24, -2.946, 18.447], [-3.18, -6.353, 18.454], [-6.314, -9.086, 18.861], [-2.107, -2.353, 18.832], [-7.331, -5.755, 18.842], [-6.282, -1.696, 19.216], [-5.209, -5.118, 19.279], [-4.184, -8.487, 19.198], [-6.284, -7.287, 20.304], [-2.123, -0.454, 20.146], [-7.324, -3.884, 20.103], [-4.151, -6.668, 20.595], [-3.142, -10.036, 20.488], [-5.211, -3.208, 20.55], [-7.317, -9.407, 20.965], [-3.093, -2.616, 20.929], [-1.998, -6.098, 21.023]]}, "structure_relaxed_in_r2scan": {"lattice_angstrom": [[-6.291, 0.0, 0.0], [-3.145, -10.195, 0.0], [-0.139, -3.108, 38.914]], "species": ["Si", "Si", "Si", "Ni", "Ni", "Ni", "Si", "Si", "Si", "Si", "Si", "Ni", "Ni", "Ni", "Si", "Si", "Si", "Ni", "Ga", "Ga", "Ga", "N", "N", "Ga", "N", "N", "N", "N", "Al", "N", "N", "Al", "Al", "Al", "N", "Ga", "N", "Ga", "N", "Ga", "Ga", "N", "N", "N", "Al", "Al", "Al", "N", "N", "Al", "N", "N", "N", "N", "Ga", "Ga", "Ga", "Ga", "Al", "N", "Al", "N", "Al", "N", "Al", "N", "Ga", "N", "Ga", "N", "Ga", "N", "Ga", "N", "Al", "N", "Al", "N", "Al", "N", "Al", "N", "Ga", "N", "Ga", "N", "Ga", "N", "Ga", "N", "Al", "N", "Al", "N", "Al", "N", "Al", "N", "Ga", "N", "Ga", "N", "Ga", "N", "Ga", "N", "Al", "N", "Al", "N", "Al", "N", "Al", "N", "Ga", "N", "Ga", "N", "Ga", "N", "Ga", "N", "Al", "N", "Al", "N", "Al", "N", "Al", "N", "Ga", "N", "Ga", "N", "Ga", "N", "Ga", "N", "Al", "Al", "Al", "Al", "N", "N", "N", "N", "N", "N", "N", "Ga", "Ga", "Ga", "N", "Ga", "Al", "Al", "Al", "N", "N", "N", "Al", "N", "N", "N", "Ga", "N", "N", "Ga", "Ga", "Ga", "Si", "Si", "Si", "Si", "Ni", "Ni", "Ni", "Ni", "Si", "Si", "Si", "Si", "Si", "Ni", "Ni", "Ni", "Si", "Si", "Si", "Si", "Si", "Si", "Ni", "Ni", "Ni", "Si", "Si", "Si", "Si", "Si", "Si", "Ni", "Ni", "Ni", "Si", "Si", "Si", "Si", "Si", "Si", "Ni", "Ni", "Ni", "Si", "Si", "Si"], "cartesian_positions_angstrom": [[-2.877, -5.064, -16.947], [-3.894, -1.626, -16.989], [-8.142, -8.377, -16.77], [-1.716, -0.99, -16.713], [-6.006, -7.768, -16.732], [-7.065, -4.486, -16.289], [-5.903, -0.3, -16.25], [-3.831, -7.209, -16.19], [-4.84, -3.856, -16.055], [-4.873, -9.284, -15.59], [-1.091, -2.393, -15.117], [-7.67, -6.664, -14.979], [-4.927, -1.871, -14.97], [-3.59, -5.527, -14.787], [-5.726, -5.62, -14.447], [-1.571, -4.575, -14.031], [-7.949, -10.128, -13.958], [-4.759, -9.498, -13.458], [-3.208, -2.42, -13.365], [-3.042, -7.46, -13.317], [-6.442, -7.617, -13.198], [-3.008, -4.396, -13.117], [-6.35, -4.518, -13.072], [-6.043, -2.548, -13.1], [-6.567, -9.561, -13.082], [-2.974, -9.484, -13.056], [-3.139, -1.88, -11.41], [-3.142, -6.95, -11.405], [-3.131, -5.063, -11.365], [-6.309, -6.99, -11.346], [-6.27, -1.873, -11.338], [-6.296, -5.115, -11.287], [-3.192, -0.007, -11.294], [-6.275, 0.022, -11.291], [-4.732, -9.604, -10.45], [-4.709, -7.635, -10.492], [-4.708, -4.51, -10.443], [-1.582, -2.551, -10.476], [-1.57, -4.504, -10.415], [-7.888, -7.644, -10.449], [-4.682, -2.554, -10.438], [-7.876, -9.605, -10.372], [-4.715, -6.987, -8.654], [-1.572, -1.884, -8.648], [-4.71, -5.091, -8.625], [-1.578, 0.011, -8.617], [-7.866, -5.086, -8.613], [-7.871, -6.98, -8.63], [-4.709, -1.888, -8.626], [-4.721, 0.008, -8.585], [-6.285, -4.515, -7.717], [-3.145, -4.511, -7.71], [-3.155, -9.61, -7.706], [-6.288, -9.607, -7.706], [-6.29, -7.644, -7.731], [-6.292, -2.553, -7.728], [-3.15, -7.646, -7.721], [-3.136, -2.551, -7.717], [-3.146, -5.089, -5.897], [-3.147, -6.984, -5.906], [-6.289, -5.089, -5.901], [-6.29, -6.985, -5.911], [-3.149, -10.188, -5.895], [-6.291, -1.888, -5.91], [-6.288, -10.185, -5.894], [-3.144, -1.885, -5.904], [-4.718, -7.645, -4.994], [-4.718, -9.611, -4.994], [-7.864, -7.645, -4.994], [-7.864, -9.611, -4.994], [-1.573, -2.548, -4.994], [-1.573, -4.514, -4.994], [-4.718, -2.548, -4.994], [-4.718, -4.514, -4.994], [-1.573, -5.086, -3.178], [-7.864, -6.978, -3.178], [-4.718, -5.086, -3.178], [-4.718, -6.978, -3.178], [-7.864, -10.184, -3.178], [-4.718, -1.881, -3.178], [-4.718, -10.184, -3.178], [-1.573, -1.881, -3.178], [-3.145, -7.645, -2.27], [-3.145, -9.611, -2.27], [-6.291, -7.645, -2.27], [-6.291, -9.611, -2.27], [-6.291, -2.548, -2.27], [-6.291, -4.514, -2.27], [-3.145, -2.548, -2.27], [-3.145, -4.514, -2.27], [-6.291, -5.086, -0.454], [-6.291, -6.978, -0.454], [-3.145, -5.086, -0.454], [-3.145, -6.978, -0.454], [-6.291, -10.184, -0.454], [-3.145, -1.881, -0.454], [-3.145, -10.184, -0.454], [-6.291, -1.881, -0.454], [-7.864, -7.645, 0.454], [-7.864, -9.611, 0.454], [-4.718, -7.645, 0.454], [-4.718, -9.611, 0.454], [-4.718, -2.548, 0.454], [-4.718, -4.514, 0.454], [-1.573, -2.548, 0.454], [-1.573, -4.514, 0.454], [-4.718, -5.086, 2.27], [-4.718, -6.978, 2.27], [-1.573, -5.086, 2.27], [-7.864, -6.978, 2.27], [-4.718, -10.184, 2.27], [-1.573, -1.881, 2.27], [-7.864, -10.184, 2.27], [-4.718, -1.881, 2.27], [-6.291, -7.645, 3.178], [-6.291, -9.611, 3.178], [-3.145, -7.645, 3.178], [-3.145, -9.611, 3.178], [-3.145, -2.548, 3.178], [-3.145, -4.514, 3.178], [-6.291, -2.548, 3.178], [-6.291, -4.514, 3.178], [-3.145, -5.086, 4.994], [-3.145, -6.978, 4.994], [-6.291, -5.086, 4.994], [-6.291, -6.978, 4.994], [-3.145, -10.184, 4.994], [-6.291, -1.881, 4.994], [-6.291, -10.184, 4.994], [-3.145, -1.881, 4.994], [-4.717, -7.645, 5.903], [-4.721, -9.608, 5.906], [-7.866, -7.65, 5.894], [-7.862, -9.61, 5.9], [-1.576, -2.539, 5.914], [-1.574, -4.502, 5.881], [-4.714, -2.544, 5.913], [-4.716, -4.507, 5.897], [-7.868, -5.08, 7.68], [-4.712, -5.078, 7.709], [-4.719, 0.008, 7.718], [-1.584, 0.011, 7.73], [-7.878, -6.975, 7.698], [-4.72, -6.976, 7.717], [-1.581, -1.879, 7.738], [-4.708, -1.886, 7.737], [-6.307, -4.492, 8.569], [-3.124, -4.497, 8.61], [-3.147, -9.605, 8.609], [-6.309, -7.659, 8.596], [-3.146, -7.651, 8.624], [-6.29, -2.533, 8.642], [-6.305, -9.616, 8.646], [-3.143, -2.527, 8.693], [-6.314, -5.091, 10.337], [-3.111, -5.098, 10.397], [-6.26, 0.031, 10.428], [-6.337, -6.963, 10.378], [-3.148, -6.977, 10.448], [-6.282, -1.861, 10.452], [-3.203, 0.033, 10.5], [-3.136, -1.865, 10.54], [-4.726, -4.499, 11.116], [-4.712, -9.555, 11.27], [-4.758, -7.579, 11.344], [-7.911, -9.548, 11.371], [-1.54, -4.503, 11.376], [-7.872, -7.637, 11.428], [-4.744, -2.441, 11.517], [-1.53, -2.476, 11.503], [-4.763, -4.735, 12.831], [-4.445, -9.952, 12.987], [-7.725, -5.31, 13.013], [-5.785, -6.793, 13.439], [-8.495, -9.712, 13.529], [-3.409, -6.327, 13.734], [-6.7, -1.735, 13.532], [-4.537, -2.872, 13.865], [-2.395, -2.295, 14.114], [-6.326, -9.188, 14.186], [-8.521, -7.866, 14.931], [-4.354, -1.008, 14.995], [-3.29, -4.463, 14.984], [-7.438, -3.88, 15.245], [-2.216, -0.56, 15.649], [-6.388, -7.333, 15.521], [-3.222, -10.029, 15.703], [-4.255, -6.663, 15.822], [-5.336, -3.239, 15.902], [-1.084, -2.078, 16.754], [-6.367, -5.415, 16.681], [-5.311, -8.833, 16.786], [-5.26, -1.348, 17.166], [-4.22, -4.797, 17.195], [-3.181, -8.207, 17.138], [-2.059, -4.194, 17.508], [-7.354, -7.553, 17.542], [-3.13, -0.753, 17.675], [-8.398, -9.712, 18.476], [-4.175, -2.913, 18.462], [-3.123, -6.343, 18.47], [-6.292, -9.036, 18.927], [-2.026, -2.335, 18.862], [-7.271, -5.734, 18.914], [-6.213, -1.641, 19.263], [-5.137, -5.07, 19.326], [-4.139, -8.458, 19.24], [-6.198, -7.24, 20.366], [-2.048, -0.419, 20.148], [-7.226, -3.846, 20.159], [-4.052, -6.617, 20.616], [-3.061, -9.987, 20.564], [-5.104, -3.136, 20.577], [-7.236, -9.327, 21.054], [-2.983, -2.575, 20.975], [-1.905, -6.031, 21.106]]}}], "notes_on_the_results": {"notes": ["the search could add or remove atoms at the chemical potentials given, as if from a reservoir, and the interface energy includes what that gained; had the two crystals been their only source, with pure elements left over or the alloy's proportions shifted, the same cells would give 1.60 J/m², or less if those elements reacted in turn"]}, "run_times": ["structure search with the learned potential PET-MAD, 2 runs (213 to 216 atoms): 1,184 to 1,218 s each on 16 vCPUs (AMD EPYC).", "r²SCAN relaxation in our DFT code, 2 runs (213 to 216 atoms): 271 to 348 s each on 16 vCPUs (AMD EPYC).", "r²SCAN single point in our DFT code (213 atoms): 2,211 s on 16 vCPUs (AMD EPYC).", "r²SCAN single point in our DFT code (216 atoms): 484 s on 16 vCPUs (Intel Xeon)."]}